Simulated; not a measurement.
{"kind": "the pinning of a ferroelectric domain wall by a point defect", "material": "GaN", "phase": "wurtzite (P6₃mc), whose non-polar parent has flat hexagonal layers. That phase is assumed, and needn't be the stable one, nor switch in practice", "condition": "on its own relaxed lattice", "wall": "180° wall on (21-30), an IDB* with a kink every 2½ cells, whose step moves those kinks", "defect": "Sc in place of Ga paired with O in place of N, with a charge of +1", "site": "at (0.333, 0.667, 0) and (−0.333, 0.333, 0) of the non-polar parent's cell", "method": "Plane-wave PAW DFT at 0 K, with no applied field and no zero-point energy, in our DFT code, whose builds are named with the runs below. The main method is r²SCAN+rVV10, on whose forces the structures were relaxed. The periodic cell has 216 sites and two walls, and is 28 Å long. Its vectors are held at the clean cell's, midway through a step. The defect repeats every 8.4 Å along the wall, one to 87 Å², and every energy is for that area. A uniform background balances its charge, with no correction. Its images make a charged sheet, whose field can attract a wall that is more polarisable than a domain. One wall was put at 8 places, 1.0 Å apart. At each, the defect began on its own site, wherever the switching had carried that, and its diffusion wasn't searched. Deep in a domain the defect lies 8.8 Å or more from either wall. Each time DFT relaxed it, the learned potential PET-MAD then relaxed 11 shaken copies, and DFT tried the lowest other forms that it found, and those from the wall's other places, if any. A wall's stated distance leaves out any slide or lean of under a fifth of a step. At its lowest place, the host's moves and any empty site count from a clean cell whose wall lies only about there, which can shift them by 0.1 Å or more. A climbing elastic band joins each place to the next. It began on the clean wall's path, and on another too where PET-MAD found a lower one from other orders of the moving rows. The values in r²SCAN, PBEsol, LDA and HSE06 are single points on the main method's structures, stretched to each one's own lattice, which tend to agree better than separate relaxations would. Our DFT code's energies are on a shifted 2×2×1 k-mesh, at a cutoff of 540 eV (510 in HSE06). Its search for lower electronic states was on for each of those points, which were closed shells, without spin.", "numerical_checks": "For 55 cases in AlN, GaN and ZnO, a cell of 1.5 or 2 times the area, with longer columns, changed 54 bindings by 0.012 eV on average (7% of their mean size, and 0.15 eV at most, though some under 0.04 eV rose by half or more), and one by 0.22 eV, or 46% (GaN's N vacancy with a charge of +3, which took another form in the wider cell). But the barrier through the defect, less the clean wall's, fell in 46 of the 47 that have one, on average by about 100% of its mean size, and in nine enough to change its sign. For three defects in PbTiO₃, at 2.25 times the area, those two changes were 27% and 87%. For six at HfO₂'s Pbca wall, at twice the area, they were 7% and 104%, and for a charged vacancy the second changed sign. At another of HfO₂'s (010) walls three bindings fell by 8 to 38%, most for a charged vacancy that had held the wall partway through a step. So barriers, and such bindings, hold only for the cell that is named. Other walls of fluorites, and the niobates, hadn't been compared so. In 16 cases VASP's bindings on the same structures differed by 4% on average. Three times as many shaken copies changed none of 15 defects in AlN, HfO₂ and PbTiO₃ by over 1 meV, but shakes can miss a lower form altogether. Only fluorites can have had such starts, and the method says if they did. ", "series": ["The 180° wall on (21-30), an IDB* with a kink every 2½ cells, whose step moves those kinks, in GaN, on its own relaxed lattice, with a defect at (0.333, 0.667, 0) and (−0.333, 0.333, 0) of the non-polar parent's cell, in a supercell of 216 sites, changing the defect"], "lab_check": "No measured barrier or binding energy was found, nor any directly measured wall energy, so those are unchecked. The main method met five of six marks on walls' structure and gap, which were set beforehand. At GaN's (10-10) wall one domain's Ga layers lie 7.5 pm along c from the other's N layers, against a measured 8 ± 1 (7% less), and the wall expands by 4.7 pm, against 0 ± 4, which is the miss (1.7% of the planes' spacing; Labat et al., doi:10.1021/acsnano.5b03857). That plane is lower than (11-20), as is seen. The gap there is unchanged within 0.4%, where luminescence suggests a fall of 0.55% (arXiv:1607.04036). That met its mark only barely, so small changes of a gap shouldn't be trusted. In GaN with 31% Sc, the steps between facing columns are 2% larger for the metals, and 15% smaller for N, than those imaged in a film that its authors modelled at that share (arXiv:2312.08645).", "frame": "The wall lies in the xy plane, with the domain A above it and B below, and a step moves it upwards, so that B grows. From the non-polar parent, A's cations are shifted against its anions towards +x, and B's towards −x, and at a 90° wall both towards +z as well. A row is a line of atoms along x.", "meanings": "The binding energy is how far the lowest of the wall's places lies below the defect deep in the domain that it prefers. It's about zero or negative for a defect that repels the wall. The highest climb is the largest rise from any place to a later one as the wall passes, where steps beyond those calculated are taken to have the clean barrier.", "binding_energy_eV": {"r²SCAN+rVV10": 0.29, "r²SCAN": 0.275, "PBEsol": 0.278, "LDA": 0.301, "HSE06": 0.269}, "energy_deep_in_B_less_that_deep_in_A_eV": {"r²SCAN+rVV10": 0.0, "r²SCAN": 0.0, "PBEsol": 0.0, "LDA": 0.0, "HSE06": 0.0}, "clean_wall's_barrier_eV": {"r²SCAN+rVV10": 1.138, "r²SCAN": 1.135, "PBEsol": 1.095, "LDA": 1.146, "HSE06": 1.137}, "highest_climb_to_pass_the_defect_upwards_and_downwards_eV": {"r²SCAN+rVV10": [1.442, 1.467], "r²SCAN": [1.425, 1.449], "PBEsol": [1.379, 1.409], "LDA": [1.456, 1.482], "HSE06": [1.422, 1.45]}, "agreement": "The methods agree on the sign of the defect's binding energy to the wall, and span 11% of the largest value. The methods agree on the sign of the highest climb to pass the defect, in the harder direction, less the clean wall's barrier, and span 7% of the largest value.", "as_the_wall_passes": {"states": ["defect deep in A", "wall 3.6 Å below the pair's middle", "top of band 1", "wall 2.6 Å below the pair's middle", "top of band 2", "wall 1.6 Å below the pair's middle", "top of band 3", "wall 0.5 Å below the pair's middle", "top of band 4", "wall 0.5 Å above the pair's middle", "top of band 5", "wall 1.6 Å above the pair's middle", "top of band 6", "wall 2.6 Å above the pair's middle", "top of band 7", "wall 3.6 Å above the pair's middle", "defect deep in B"], "energies_eV": {"r²SCAN+rVV10": [0.0, 0.054, 1.177, 0.057, 1.09, -0.157, 0.742, -0.254, 0.842, -0.29, 0.572, -0.192, 0.981, -0.003, 1.153, 0.007, 0.0], "r²SCAN": [0.0, 0.053, 1.174, 0.058, 1.09, -0.155, 0.754, -0.24, 0.853, -0.275, 0.596, -0.178, 0.986, -0.002, 1.15, 0.006, 0.0], "PBEsol": [0.0, 0.05, 1.132, 0.053, 1.037, -0.156, 0.704, -0.24, 0.814, -0.278, 0.559, -0.186, 0.926, -0.009, 1.101, 0.002, 0.0], "LDA": [0.0, 0.051, 1.182, 0.053, 1.085, -0.16, 0.731, -0.263, 0.841, -0.301, 0.563, -0.209, 0.961, -0.006, 1.155, 0.005, 0.0], "HSE06": [0.0, 0.056, 1.181, 0.062, 1.098, -0.159, 0.764, -0.234, 0.862, -0.269, 0.613, -0.17, 0.995, -0.002, 1.153, 0.005, 0.0]}}, "in_r²SCAN+rVV10": {"clean_wall_energy_mJ_per_m2": 390, "single_domain": {"lattice_Å": {"a": 3.177, "c": 5.174}, "change_of_polarisation_as_the_wall_passes_by_Berry_phases_µC_per_cm2": 268.4}, "deep_in_A": {"Sc in place of Ga": {"distances_to_the_nearest_counter_ions_Å": [2.03, 2.04, 2.06, 2.07, 3.1], "Bader_charge": 1.92}, "O in place of N": {"distances_to_the_nearest_counter_ions_Å": [2.0, 2.0, 2.02, 2.07, 3.31], "Bader_charge": -1.37}, "from_the_first_part_to_the_second_Å": [-0.63, -0.64, -1.87], "furthest_move_of_a_host_atom": "Ga, by 0.13 Å"}, "deep_in_B": {"Sc in place of Ga": {"distances_to_the_nearest_counter_ions_Å": [2.03, 2.04, 2.06, 2.07, 3.1], "Bader_charge": 1.92}, "O in place of N": {"distances_to_the_nearest_counter_ions_Å": [2.0, 2.0, 2.02, 2.07, 3.31], "Bader_charge": -1.37}, "from_the_first_part_to_the_second_Å": [0.63, -0.64, -1.87], "furthest_move_of_a_host_atom": "Ga, by 0.13 Å"}, "at_the_lowest_of_the_wall's_places": {"Sc in place of Ga": {"distances_to_the_nearest_counter_ions_Å": [2.01, 2.03, 2.07, 2.1, 2.95], "Bader_charge": 1.92}, "O in place of N": {"distances_to_the_nearest_counter_ions_Å": [1.95, 1.96, 2.07, 2.1, 3.22], "Bader_charge": -1.38}, "from_the_first_part_to_the_second_Å": [0.1, -0.65, -1.96], "furthest_move_of_a_host_atom": "Ga, by 0.14 Å"}}, "from_the_last_filled_level_to_the_first_empty_one_on_the_k-mesh_deep_in_A_deep_in_B_and_at_the_lowest_place_eV": {"about": "The charged sheet bends the bands across this cell, which can narrow these by 1 eV or more, and in a squat cell its images can widen them. So they're neither the crystal's gap nor a lone defect's level.", "r²SCAN+rVV10": [3.06, 3.06, 3.04], "HSE06": [3.87, 3.87, 3.86], "with_the_walls_and_no_defect": {"r²SCAN+rVV10": 3.39, "HSE06": 4.23}}, "structure_in_r²SCAN+rVV10": {"about": "The atoms within 3.9 Å of the first-named part of the defect at the lowest of the wall's places, in Å from it.", "atoms": ["Sc 0.000 0.000 0.000", "N -0.463 1.904 0.424", "N -0.494 -1.253 1.513", "O 0.101 -0.647 -1.964", "N 2.104 -0.007 0.017", "Ga 2.196 -0.600 -1.788", "N -2.952 0.005 0.034", "Ga -2.446 1.827 0.420", "Ga -2.427 -1.226 1.461", "Ga 0.164 -3.005 1.155", "Ga 0.185 2.423 2.154", "Ga 0.179 -0.600 3.209", "Ga 2.737 1.771 0.407", "Ga -0.533 3.090 -1.083", "Ga 2.760 -1.202 1.416", "Ga -0.561 -2.475 -2.169", "Ga -0.560 0.662 -3.264", "N 0.100 -3.539 -0.742", "Ga -3.114 -0.603 -1.812", "N 0.104 2.398 -2.786", "N -0.465 1.204 3.511", "N 2.140 -2.995 1.104", "N 2.126 2.404 2.116", "N 2.127 -0.596 3.148"]}, "run_times": ["r²SCAN+rVV10 relaxation of the unit cell in our DFT code, with starts or steps proposed by the learned potential PET-MAD, and its Berry phases (4 atoms): 25 s on 8 vCPUs (AMD EPYC).", "r²SCAN+rVV10 relaxations and elastic bands of a clean wall in our DFT code, with starts or steps proposed by the learned potential PET-MAD (108 atoms): 1,706 s on 8 vCPUs (AMD EPYC).", "r²SCAN+rVV10 single points in our DFT code, with a search for lower electronic states (108 atoms): 219 s on 8 vCPUs (AMD EPYC).", "r²SCAN+rVV10 relaxations and elastic bands of the clean wall in the defect's cell, in our DFT code, with starts or steps proposed by the learned potential PET-MAD (216 atoms): 3,558 s on 32 vCPUs (AMD EPYC).", "r²SCAN+rVV10 relaxations of the defect with the wall at one place, in our DFT code, with starts or steps proposed by the learned potential PET-MAD, 10 runs (216 atoms): 168 to 277 s each on 16 vCPUs (AMD EPYC).", "r²SCAN+rVV10 relaxations in our DFT code, where the defect's forms at the wall's places differed, from each other's: 6 s on 16 vCPUs (AMD EPYC).", "r²SCAN+rVV10 elastic bands of one step of the wall, in our DFT code, with starts or steps proposed by the learned potential PET-MAD, 7 runs (216 atoms): 1,309 to 2,369 s each on 16 vCPUs (AMD EPYC, Intel Xeon).", "r²SCAN+rVV10 single points in our DFT code, with a search for lower electronic states, 2 runs (216 atoms): 608 to 3,315 s each on 16 vCPUs (AMD EPYC).", "r²SCAN relaxation of the unit cell in our DFT code, with starts or steps proposed by the learned potential PET-MAD, and its Berry phases (4 atoms): 25 s on 8 vCPUs (AMD EPYC).", "r²SCAN single points in our DFT code, with a search for lower electronic states, 2 runs (216 atoms): 405 to 3,226 s each on 16 vCPUs (AMD EPYC).", "PBEsol relaxation of the unit cell in our DFT code, with starts or steps proposed by the learned potential PET-MAD, and its Berry phases (4 atoms): 22 s on 8 vCPUs (AMD EPYC).", "PBEsol single points in our DFT code, with a search for lower electronic states, 2 runs (216 atoms): 394 to 715 s each on 16 vCPUs (AMD EPYC).", "LDA relaxation of the unit cell in our DFT code, with starts or steps proposed by the learned potential PET-MAD, and its Berry phases (4 atoms): 28 s on 8 vCPUs (AMD EPYC).", "LDA single points in our DFT code, with a search for lower electronic states, 2 runs (216 atoms): 319 to 871 s each on 16 vCPUs (AMD EPYC).", "HSE06 relaxation of the unit cell in our DFT code, with starts or steps proposed by the learned potential PET-MAD (4 atoms): 28 s on 8 vCPUs (AMD EPYC).", "HSE06 single points in our DFT code, with a search for lower electronic states, 2 runs (216 atoms): 190 to 388 s each on one H200."]}